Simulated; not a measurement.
{"formula": "BaGdO3", "space_group": "R-3c", "property": "relaxed structure and formation energy", "method": {"name": "r²SCAN", "program": "dft", "known_error": "On oxides and halides in our tests, it missed measured formation enthalpies by 0.07 eV per atom and volumes by 1% on average. Its competing phases and elements may have used any of our builds. Put on one zero, their energies agreed within 0.13 meV per atom in nine of ten, but about one magnetic run in fifty ended in another state."}, "notes": ["The hull is built from a list of measured and predicted phases of these elements, in the same method. Most of those were relaxed by a learned potential and then loosely by DFT, which in a few left the potential's cell as it was.", "The states at the Fermi level are averaged over about 0.1 eV.", "The formation energy is relative to bcc Ba, ferromagnetic hcp Gd and O₂ molecules.", "Without a U, r²SCAN can turn an insulating oxide or halide with moments into a metal.", "r²SCAN can choose the wrong magnetic order in a metal."], "caution": "Some of these results are doubtful; see the notes after them.", "values": {"formation_energy_eV_per_atom": -2.939, "energy_above_hull_meV_per_atom": 122, "cohesive_energy_eV_per_atom": 5.86, "band_gap_eV": 0.0, "states_at_fermi_level_per_eV_per_atom": 0.28, "unenhanced_sommerfeld_coefficient_mJ_per_K2_per_mol_of_atoms": 0.65, "density_g_per_cm3": 6.8, "volume_Å3_per_atom": 16.73, "magnetic_order": "ferromagnetic", "kind_of_order_is_decided_in_this_method": true, "net_moment_μB_per_formula_unit": 6.0, "dimensions_of_bonding": 3, "is_polar": false, "nearest_neighbours_Å": {"Gd–O": 2.22, "Ba–O": 2.71}, "neighbours": {"Ba": "9 O (3 at 2.71 and 6 at 3.10 Å) [3 more O at 3.51 Å]", "Gd": "6 O at 2.22 Å [GdO₆ octahedron]", "O": "2 Gd at 2.22 Å (159° apart) and 3 Ba (1 at 2.71 and 2 at 3.10 Å)"}, "shortest_distances_of_other_pairs_Å": {"Ba–Gd": 3.74}, "lowest_mixture_of_other_formulas": [{"formula": "BaGd2O4", "space_group": "Pnma", "share_of_atoms": 0.7, "formation_energy_eV_per_atom": -3.479, "structure_is_from": "the Materials Project"}, {"formula": "BaO2", "space_group": "I4/mmm", "share_of_atoms": 0.3, "formation_energy_eV_per_atom": -2.087, "structure_is_from": "the Materials Project"}], "energy_above_that_mixture_meV_per_atom": 122}, "structure": {"cell": {"a": 6.223, "c": 14.969}, "sites": [["Ba", "6a", 0, 0, 0.25], ["Gd", "6b", 0, 0, 0], ["O", "18e", 0.4358, 0, 0.25]], "relaxed_in": "r²SCAN", "before_relaxation": {"source": "a calculated one from the Alexandria database", "space_group": "R-3c", "cell": {"a": 6.267, "c": 15.104}, "sites": [["Ba", "6a", 0, 0, 0.25], ["Gd", "6b", 0, 0, 0], ["O", "18e", 0.4374, 0, 0.25]]}}, "notes_on_the_results": {"notes": ["A learned potential took the relaxation's first steps, and DFT finished it. Its relaxation looked for no distortion of lower symmetry, except any that an order of spins or orbitals brings. A separate calculation of its harmonic phonons, in the same method, gave an imaginary mode. That may mean that the crystal would distort at 0 K, but in a metal or a magnet it can also be only an error of that calculation. These values are for the structure as given.", "Through its 9 O, Ba shares faces with 2 Gd, edges with 6 Ba and 6 Gd, and corners with 6 Ba. Through its 6 O, Gd shares faces with 2 Ba, edges with 6 Ba, and corners with 6 Gd (Gd–O–Gd 159°).", "Another structure of this formula, one built by analogy with a form of BaCeO₃, in space group Imma, lies 1 meV per atom below the crystal, which counts as a tie, and has nearly the same volume.", "The relaxed crystal is itself among the listed phases, one built by analogy with a form of BaCeO₃.", "Its electrons could fill whole bands, but these overlap the next by at least 1.02 eV."]}, "run_times": {"relaxation_and_ground_state": ["The learned potential PET-OMat, first guess at the structure, which DFT may not use (10 atoms): 8 s on 4 vCPUs (AMD EPYC).", "r²SCAN single point, 6 runs (10 atoms, spin-polarised): from 12 s (4×4×4 k-mesh) to 19 s (8×8×8 k-mesh) on 4 vCPUs (AMD EPYC), summing to 91 s.", "r²SCAN single point, 6 runs (spin-polarised): from 9 s (20 atoms, 108 k-points, light settings) to 39 s (40 atoms, 64 k-points, light settings) on 16 vCPUs (AMD EPYC), summing to 2.0 min.", "r²SCAN relaxation (10 atoms, 6×6×6 k-mesh, spin-polarised, 5 steps): 27 s on 4 vCPUs (Intel Xeon Platinum 8488C).", "r²SCAN relaxation (20 atoms, 120 k-points, spin-polarised, 7 steps): 29 s on 16 vCPUs (AMD EPYC).", "r²SCAN single point with band energies, 2 runs (10 atoms, 8×8×8 k-mesh, spin-polarised): 12 s (bands at 27 k-points) and 32 s (bands at 162 k-points) on 16 vCPUs (AMD EPYC).", "Together these used 60 vCPU-minutes."]}}